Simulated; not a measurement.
{"formula": "Sn5Te6", "space_group": "R-3m", "property": "surface energy and work function", "of": {"face": "(1 0 -1 1)", "terminations": ["Te, with Sn at 0.32 Å, Te at 0.65 Å and Sn at 0.99 Å beneath it as cut", "Te, with Sn at 0.32 Å, Te at 0.64 Å, Te at 1.03 Å, Sn at 1.35 Å, Te at 1.68 Å and Sn at 2.02 Å beneath it as cut"]}, "method": {"name": "r²SCAN+rVV10 on a slab", "program": "dft", "known_error": "In our r²SCAN tests, work functions were 0.2 eV too low on average and up to 0.7 (37 faces of 16 crystals), and five elements' mean surface energies within 21% of measurement; compounds' are untested."}, "notes": ["The surface stress is rough: in our test on one face of a metal, it went from 0.8 to 1.9 N/m with the mesh and the thickness.", "Layers, chains or molecules can stay where the learned potential left them, with forces under the limit, so the outer atoms' moves are unsure.", "The cut breaks 13.9 Sn–Te (2.96 to 3.31 Å) bonds per nm², for the two new faces together.", "The slab's two sides differ, so its energy and stress are their means, and any pair of numbers is in the order of the terminations.", "The slab is bare and stoichiometric. A learned potential (PET-OMat) chose its cut and starting positions, from which r²SCAN+rVV10 relaxed it, with its middle held. A reconstruction may have been missed, and no other thickness was tried.", "The values leave out spin–orbit coupling."], "values": {"mean_surface_energy_J_per_m2": 0.48, "work_function_eV": [4.74, 4.86], "mean_tensile_surface_stress_averaged_over_directions_N_per_m": 0.6, "outer_atoms_move_out_from_slab_middle_A": [{"Te": 0.12}, {"Te": -0.12}]}, "structure": {"cell": {"a": 4.34, "c": 64.353}, "sites": [["Sn", "3a", 0, 0, 0], ["Sn", "6c", 0, 0, 0.2744], ["Sn", "6c", 0, 0, 0.4524], ["Te", "6c", 0, 0, 0.0855], ["Te", "6c", 0, 0, 0.1897], ["Te", "6c", 0, 0, 0.3617]], "relaxed_in": "r²SCAN+rVV10", "starting_structure": "a calculated one, made by putting other elements into a structure from the Materials Project or the Crystallography Open Database and relaxing it with the learned potential PET-OMat", "slab": {"atoms": 33, "thickness_A": 11.3, "surface_cell": {"a": 4.34, "b": 21.6, "gamma": 95.8}}}, "ground_state": {"method": "r²SCAN+rVV10", "program": "dft", "energy_above_hull_meV_per_atom": 0, "magnetic_order": "none"}, "notes_on_the_results": {"notes": ["Another cut of this face gives 0.48 J/m², as the mean of its two sides.", "Another cut of this face gives 0.51 J/m²."]}, "run_times": {"this_property": ["The learned potential PET-OMat, first guess at the structure, which DFT may not use (11 atoms): 11 s on 4 vCPUs (AMD EPYC).", "The learned potential PET-OMat, screening and relaxations of candidate slabs, 3 runs (at most 112 atoms): from 90 s (1 face) to 4.9 min (15 faces) on 16 vCPUs, summing to 8.9 min.", "r²SCAN+rVV10 relaxation in a fixed cell (11 atoms, 81 k-points, cell with vacuum, 6 steps): 28 s on 4 vCPUs (AMD EPYC).", "r²SCAN+rVV10 single point, 2 runs (11 atoms): 19 s (169 k-points, cell with vacuum) and 98 s (676 k-points) on 4 vCPUs.", "r²SCAN+rVV10 relaxation in a fixed cell, 5 runs (cell with vacuum): from 51 s (33 atoms, 18 k-points, 7 steps) to 4.8 min (66 atoms, 10 k-points, 8 steps) on 16 vCPUs, summing to 16 min.", "r²SCAN+rVV10 single point (33 atoms, 39 k-points, cell with vacuum): 4 s on one H100 GPU.", "r²SCAN+rVV10 single point (11 atoms, 702 k-points): 3.8 min on 4 vCPUs (Intel Xeon 6975P-C).", "r²SCAN+rVV10 single point, 7 runs: from 66 s (22 atoms, 378 k-points) to 4.7 min (66 atoms, 21 k-points, cell with vacuum) on 16 vCPUs, summing to 17 min.", "Together these used 12 vCPU-hours and 4 s of an H100.", "These runs were for 6 cuts of its faces together."]}}